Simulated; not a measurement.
{"formula": "Cs2RbKI4", "space_group": "P2/m", "property": "refractive index and optical absorption", "method": {"name": "r²SCAN with spin–orbit coupling, by independent particles, with the shift that would give HSE06's gap without the coupling, and without excitons, local fields or phonons", "program": "dft", "known_error": "In our tests it missed 15 measured gaps of compounds of Tl, Pb or Bi by 0.4 eV on average, mostly too low, and eight refractive indices were 4% too high."}, "notes": ["Each transition is smeared by 0.1 eV, which limits how well an onset is placed.", "The onsets rest on HSE06's gap, which is too narrow in such halides, and leave out excitons, which lower a real edge and so take back part of that error. In our tests on five, that gap lay from 1.5 eV under the measured edge of absorption to 0.3 above it.", "The remaining notes are on the crystal's structure and ground state.", "The gap of a halide in r²SCAN+rVV10 is typically 25 to 35% too narrow, by our tests.", "With spin–orbit coupling a gap in r²SCAN+rVV10 is usually too narrow, so it needn't be nearer the real one than the gap without."], "values": {"refractive_index_at_long_wavelengths": 1.71, "electronic_permittivity": 2.92, "refractive_index_at_589_nm": 1.75, "birefringence_at_long_wavelengths": 0.004, "birefringence_at_589_nm": 0.004, "abbe_number": 26, "onset_of_direct_absorption_at_1_per_μm_eV": 4.67, "onset_above_band_gap_eV": 0.05, "onset_of_direct_absorption_at_10_per_μm_eV": 5.33, "direct_absorption_at_589_nm_per_μm": 0, "efficiency_of_an_ideal_solar_cell_0.5_μm_thick_by_direct_absorption_percent": 0.0}, "structure": {"cell": {"a": 9.045, "b": 5.219, "c": 9.14, "beta": 109.23}, "sites": [["Cs", "1a", 0, 0, 0], ["Cs", "1e", 0.5, 0.5, 0], ["Rb", "1f", 0, 0.5, 0.5], ["K", "1g", 0.5, 0, 0.5], ["I", "2m", 0.2492, 0, 0.7309], ["I", "2n", 0.2627, 0.5, 0.2724]], "relaxed_in": "r²SCAN+rVV10", "starting_structure": "a calculated one from the Alexandria database"}, "ground_state": {"method": "r²SCAN+rVV10", "program": "dft", "energy_above_hull_meV_per_atom": 26, "magnetic_order": "none"}, "notes_on_the_results": {"notes": ["Every transition is moved up by 0.40 eV, which without the coupling would make the least direct gap 4.93 eV, as in HSE06. The coupling narrows r²SCAN's least direct gap by 0.31 eV, to 4.22 eV, which the shift makes 4.62 eV. It narrows r²SCAN's band gap by 0.31 eV, and the same change turns the 4.93 eV in HSE06 into 4.62 eV.", "The polarisations' onsets lie close together: their spread, from where one reaches 1 per μm to where all do, is 0.01 eV.", "Up to 12 eV, the mean ε₂, smoothed by 0.1 eV, has peaks of 3.8 at 7.1 eV and 4.4 at 8.3 eV.", "Without the coupling, by the same functional and shift, absorption would reach 1 per μm at 4.96 eV, which is 0.03 eV above its band gap of 4.93 eV; the index at 589 nm would be 1.74; the Abbe number would be 27.0; a film's efficiency would be 0.0%."]}, "run_times": {"this_property": ["r²SCAN single point, 2 runs (8 atoms): 9 s (32 k-points) and 20 s (96 k-points) on 4 vCPUs (Intel Xeon).", "r²SCAN single point with band energies (8 atoms, 32 k-points, bands at 76 k-points): 6 s on 16 vCPUs (AMD EPYC).", "r²SCAN single point with band energies (8 atoms, 32 k-points, bands at 5 k-points): 7 s on 4 vCPUs (Intel Xeon).", "HSE06 single point with band energies (8 atoms, 12 k-points, bands at 5 k-points): 8 s on 16 vCPUs (Intel Xeon).", "r²SCAN+SOC single point with band energies (8 atoms, 32 k-points, with a search for the band edges over many further k-points): 11 s on 16 vCPUs (Intel Xeon).", "r²SCAN+SOC single point with independent-particle optics (8 atoms, 80 k-points, 640-point k-mesh for the optics, 236 bands): 6.3 min on 16 vCPUs (Intel Xeon).", "r²SCAN single point with independent-particle optics (8 atoms, 80 k-points, 640-point k-mesh for the optics, 118 bands): 46 s on 16 vCPUs (Intel Xeon).", "r²SCAN single point with independent-particle optics (8 atoms, 48 k-points, 118 bands, k·p interpolation between the k-points): 63 s on 4 vCPUs (AMD EPYC).", "Together these used 2.1 vCPU-hours."]}}